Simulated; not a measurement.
{"material": "amorphous Si₅₄B₂₈Ca₁₈ oxide", "family": "silicate glasses and oxynitrides", "design": {"base": "Si", "second": "B", "second_percent": 28, "third": "Ca", "third_percent": 18, "fourth": null, "fourth_percent": 0, "nitrogen": 0}, "nominal_atomic_percent": {"B": 10.45, "Ca": 6.72, "O": 62.69, "Si": 20.15}, "method": "One cell of this glass, which learned potentials quenched from the melt and DFT then relaxed. One cell's values scatter about the glass's. Springs kept the hot anions from pairing. So fast a quench leaves more disorder than a real glass has, and the composition may really crystallise or unmix. VASP then calculated the cells in r²SCAN+rVV10 at one k-point, without spin. A cell counts as relaxed if no force is over 0.15 eV/Å. A learned potential proposes how the ions follow a strain or a field, and directions in which it slides are pinned. That can leave one cell's modulus a fifth too high. The moduli are Voigt's averages, an upper bound. Neighbours are counted within 1.32 times the cation's usual distance to its three nearest anions, and their means are over the cations. The mean bond length averages each kind of bond's median. The formation energy is from the elements' crystals and molecules, whose runs had their own cutoff and k-meshes, with no correction. The electrons' responses are plain r²SCAN's. The spectrum is of independent electrons on a finer mesh, with the empty bands raised by HSE06's shift. Tauc's line is fitted where α is 30,000 to 200,000 per cm, and no gap is given where it ends well below the cells' lowest transitions. The index is at 633 nm, from ε∞ in a finite field, with that spectrum's dispersion.", "check_against_measurements": {"summary": "Against measurements on dense films and bulk glasses of oxides and oxynitrides, this method's mean error, and its root-mean-square error in a change, were: density 1% low and 5% (45 cases); Young's modulus 18% low and 21% (29 cases); index 1% high and 3% (34 cases); dielectric constant κ 3% low and 37% (76 cases); Tauc gap 13% low and 23% (31 cases, and 1 with no value). Over amorphous materials of all sorts, they were 1% high and 2% for 50 bond lengths, and 1% high and 13% for 53 coordination numbers. No formation energy or thermal conductivity was compared.", "properties": {"density": {"bar": "met", "least_change_taken_as_resolved": "12%"}, "Young's modulus": {"bar": "missed, with an error in a change of 21% (23% among films), against a bar of 11% and 64% for predicting no change", "least_change_taken_as_resolved": "26%"}, "refractive index": {"bar": "missed, with an error in a change of 4.1% among films, against a bar of 3.5% and 19% for predicting no change", "least_change_taken_as_resolved": "7%"}, "dielectric constant κ": {"bar": "missed, with an error in a change of 37% (45% among films), against a bar of 15% and 90% for predicting no change", "least_change_taken_as_resolved": "57%"}, "Tauc gap": {"bar": "missed, with an error in a change of 23%, against a bar of 9% and 39% for predicting no change", "least_change_taken_as_resolved": "26%"}, "mean bond length": {"bar": "missed, with an error in a change of 2.7% among films, against a bar of 2% and 22% for predicting no change", "least_change_taken_as_resolved": "4%"}, "mean coordination number": {"bar": "missed, with an error in a change of 13% (15% among films), against a bar of 10% and 69% for predicting no change", "least_change_taken_as_resolved": "17%"}}}, "atoms_in_the_cell": {"B": 10, "Ca": 6, "O": 61, "Si": 20}, "density_g_per_cm3": 2.369, "youngs_modulus_gpa": 49.405, "mean_coordination": 3.972, "mean_bond_length_angstrom": 1.739, "formation_energy_ev_per_atom": -2.909, "bulk_modulus_gpa": 30.365, "shear_modulus_gpa": 20.103, "failures": [], "structure_from_the_learned_potential": {"cubic_cell_side_angstrom": 11.022, "positions_angstrom": {"B": [[7.627, 4.58, 9.113], [3.393, 3.122, 10.476], [7.031, 0.645, 2.003], [10.365, 9.874, 10.421], [2.996, 2.152, 4.615], [4.899, 6.526, 6.084], [10.975, 8.657, 6.231], [7.736, 0.975, 8.564], [4.144, 8.285, 6.059], [5.507, 10.9, 8.342]], "Ca": [[5.157, 7.63, 9.347], [1.355, 5.116, 10.315], [2.967, 1.861, 7.537], [1.854, 10.297, 4.441], [6.265, 10.028, 10.934], [6.707, 8.105, 4.265]], "O": [[7.567, 1.04, 3.238], [8.718, 6.567, 0.742], [2.833, 8.004, 2.492], [0.811, 9.586, 6.749], [1.103, 6.627, 8.788], [4.264, 5.282, 6.134], [10.362, 7.68, 6.906], [8.936, 9.789, 3.393], [5.612, 0.629, 1.889], [10.772, 10.919, 0.172], [8.716, 3.95, 9.662], [1.238, 6.609, 0.822], [2.9, 3.472, 0.725], [9.587, 8.897, 10.961], [4.737, 2.735, 10.426], [5.087, 9.796, 8.899], [9.946, 2.417, 0.477], [4.462, 7.464, 5.004], [9.014, 7.346, 3.303], [8.652, 5.176, 5.506], [7.342, 5.485, 2.767], [1.283, 1.606, 1.36], [10.24, 0.898, 2.647], [10.82, 8.788, 4.861], [4.957, 0.397, 4.47], [5.036, 0.488, 7.161], [2.164, 1.334, 5.25], [6.384, 6.429, 5.96], [3.902, 2.84, 5.462], [10.508, 5.164, 7.413], [6.516, 0.587, 9.038], [1.154, 3.941, 2.532], [0.06, 4.436, 4.89], [1.987, 0.224, 8.485], [5.443, 4.567, 1.148], [7.785, 0.168, 1.037], [0.26, 8.634, 2.407], [7.244, 2.758, 0.368], [4.44, 7.496, 7.16], [6.396, 9.589, 5.787], [9.891, 5.001, 2.556], [8.042, 0.943, 7.248], [5.208, 9.286, 2.826], [5.218, 6.83, 2.465], [9.493, 6.818, 9.248], [9.463, 0.683, 5.08], [4.587, 8.381, 0.402], [5.089, 4.494, 3.715], [7.243, 8.04, 10.113], [9.578, 2.933, 6.451], [3.086, 2.448, 3.265], [6.376, 3.796, 5.907], [3.744, 9.583, 5.914], [2.664, 3.32, 9.39], [10.691, 0.786, 7.405], [7.646, 5.092, 7.87], [8.651, 1.383, 9.491], [3.09, 10.79, 2.702], [6.426, 4.674, 9.789], [10.745, 9.791, 9.112], [0.964, 6.414, 3.46]], "Si": [[9.996, 4.439, 6.084], [10.041, 8.607, 3.441], [2.146, 2.799, 2.003], [5.152, 10.547, 5.821], [5.954, 3.637, 10.974], [7.259, 5.101, 6.314], [10.774, 1.158, 1.143], [0.625, 10.639, 8.04], [9.012, 0.398, 3.563], [1.362, 7.381, 2.171], [9.465, 1.338, 6.549], [4.359, 8.138, 1.948], [5.75, 5.323, 2.519], [0.272, 4.959, 3.377], [4.629, 10.873, 2.952], [4.902, 4.085, 5.261], [8.736, 7.596, 10.457], [8.645, 2.579, 10.573], [10.697, 6.634, 8.144], [8.757, 6.086, 2.266]]}}, "structure_relaxed_by_dft": {"cubic_cell_side_angstrom": 10.976, "positions_angstrom": {"B": [[7.64, 4.539, 9.062], [3.378, 3.119, 10.406], [7.049, 0.679, 1.999], [10.313, 9.79, 10.361], [2.955, 2.146, 4.588], [4.9, 6.539, 6.075], [10.924, 8.592, 6.187], [7.739, 0.951, 8.537], [4.154, 8.304, 6.028], [5.452, 10.91, 8.339]], "Ca": [[4.961, 7.689, 9.368], [1.243, 5.034, 10.288], [2.862, 1.876, 7.49], [1.831, 10.236, 4.396], [6.2, 10.032, 10.921], [6.725, 8.12, 4.283]], "O": [[7.608, 1.077, 3.229], [8.628, 6.513, 0.728], [2.823, 8.002, 2.591], [0.813, 9.524, 6.689], [1.019, 6.613, 8.826], [4.24, 5.303, 6.133], [10.284, 7.641, 6.875], [8.902, 9.734, 3.378], [5.625, 0.685, 1.899], [10.74, 10.826, 0.16], [8.733, 3.948, 9.662], [1.391, 6.531, 0.831], [2.901, 3.464, 0.705], [9.488, 8.841, 10.887], [4.722, 2.723, 10.348], [4.978, 9.836, 8.911], [9.935, 2.382, 0.502], [4.476, 7.476, 4.977], [8.937, 7.293, 3.278], [8.634, 5.138, 5.435], [7.286, 5.389, 2.763], [1.336, 1.553, 1.288], [10.288, 0.838, 2.646], [10.787, 8.693, 4.809], [4.962, 0.487, 4.468], [4.995, 0.559, 7.155], [2.128, 1.307, 5.206], [6.385, 6.419, 5.946], [3.814, 2.873, 5.453], [10.471, 5.131, 7.375], [6.513, 0.584, 9.014], [1.109, 3.864, 2.475], [0.081, 4.349, 4.862], [2.045, 0.154, 8.453], [5.391, 4.581, 1.105], [7.784, 0.17, 1.033], [0.238, 8.528, 2.339], [7.224, 2.757, 0.382], [4.445, 7.523, 7.14], [6.374, 9.614, 5.793], [9.842, 4.962, 2.53], [8.059, 0.864, 7.224], [5.223, 9.302, 2.868], [5.236, 6.852, 2.445], [9.339, 6.771, 9.179], [9.503, 0.642, 5.069], [4.502, 8.449, 0.461], [4.964, 4.522, 3.678], [7.106, 8.008, 10.096], [9.534, 2.897, 6.442], [3.08, 2.438, 3.239], [6.327, 3.787, 5.813], [3.737, 9.602, 5.875], [2.627, 3.322, 9.329], [10.72, 0.789, 7.399], [7.666, 4.965, 7.79], [8.65, 1.388, 9.453], [3.102, 10.768, 2.694], [6.427, 4.634, 9.716], [10.713, 9.705, 9.056], [0.972, 6.34, 3.446]], "Si": [[9.96, 4.395, 6.049], [9.993, 8.533, 3.398], [2.153, 2.763, 1.964], [5.133, 10.58, 5.815], [5.933, 3.629, 10.913], [7.24, 5.064, 6.251], [10.775, 1.11, 1.123], [0.669, 10.548, 8.008], [9.032, 0.387, 3.555], [1.399, 7.318, 2.176], [9.476, 1.3, 6.537], [4.338, 8.163, 2.006], [5.691, 5.316, 2.495], [0.268, 4.89, 3.35], [4.636, 10.889, 2.96], [4.831, 4.099, 5.231], [8.605, 7.553, 10.404], [8.636, 2.566, 10.552], [10.593, 6.601, 8.123], [8.681, 6.022, 2.252]]}}, "run_times": ["melt and quench on the learned potential PET-MAD-S 1.6 (with VASP's single points, to correct its pressure), 6 runs (97 to 104 atoms): 5,890 to 6,641 s each on 4 vCPUs (AMD EPYC).", "r²SCAN+rVV10 relaxation in VASP, 6 runs (97 to 104 atoms): 266 to 995 s each on 16 vCPUs (AMD EPYC, Intel Xeon).", "r²SCAN response to a field in VASP, 4 runs (97 to 104 atoms): 1,309 to 2,704 s each on 16 vCPUs (AMD EPYC, Intel Xeon).", "r²SCAN+rVV10 force constants in VASP, 4 runs (97 to 104 atoms): 604 to 1,273 s each on 16 vCPUs (AMD EPYC).", "r²SCAN+rVV10 elastic constants in VASP, 6 runs (97 to 104 atoms): 771 to 1,602 s each on 16 vCPUs (AMD EPYC, Intel Xeon).", "HSE06 levels in VASP, 4 runs (97 to 104 atoms): 116 to 199 s each on 16 vCPUs (AMD EPYC).", "r²SCAN optical spectrum in VASP, 4 runs (97 to 104 atoms): 458 to 947 s each on 16 vCPUs (AMD EPYC, Intel Xeon).", "r²SCAN response to a field in VASP (again, by damped steps, as the Born charges had missed their sum rule) (104 atoms): 3,139 s on 16 vCPUs (AMD EPYC)."]}